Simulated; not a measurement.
{"formula": "InPO4", "space_group": "Pnma", "property": "infrared spectrum", "method": {"name": "r²SCAN, from the harmonic vibrations at Γ and the Born charges", "program": "dft", "known_error": "In our tests of r²SCAN on 200 measured infrared and Raman lines of 41 crystals, half of the frequencies were within 1.6% and nine in ten within 7%, soft ones worst, but no intensity was compared with a measurement."}, "notes": ["By symmetry, the optical modes are 9Ag + 6B1g + 9B2g + 6B3g, seen in Raman spectra alone; 11B1u + 8B2u + 11B3u, seen in infrared spectra alone; and 9Au, seen in neither.", "Only a few kinds of bond are examined in naming a mode's motion, so it may also stretch others.", "The lines are at their harmonic, transverse frequencies. Stability away from Γ wasn't calculated. Intensities are areas, averaged over directions and for a mole of the formula as it's written. A relative one has the largest as 100, and is null where symmetry forbids the line. Brackets give the direction of the field that is absorbed. Only the main shares of the kinetic energy are given.", "The remaining notes are on the crystal's structure and ground state.", "A real form can lie above another if it is made at high pressure or temperature. DFT can also misrank two forms, as r²SCAN puts rutile above anatase, and hcp Co above bcc.", "The gap in r²SCAN is typically 20 to 30% too narrow, by our tests."], "structure": {"cell": {"a": 8.926, "b": 6.923, "c": 4.829}, "sites": [["In", "4a", 0, 0, 0], ["P", "4c", 0.1774, 0.25, 0.4822], ["O", "4c", 0.1219, 0.25, 0.7877], ["O", "4c", 0.3527, 0.25, 0.4611], ["O", "8d", 0.1256, 0.0639, 0.3459]], "relaxed_in": "r²SCAN", "starting_structure": "a calculated one from the Materials Project"}, "values": {"infrared_active_lines": 30, "strongest_line_cm-1": 932, "its_intensity_km_per_mol": 1017, "total_intensity_km_per_mol": 4473, "highest_polar_longitudinal_frequency_cm-1": 1193, "lines": [{"frequency_cm-1": 62, "symmetry": "B3u (∥ a)", "relative_intensity": 0, "raman_active": false, "kinetic_energy": "In 51%, O 36%"}, {"frequency_cm-1": 66, "symmetry": "Au", "relative_intensity": null, "raman_active": false, "kinetic_energy": "In 95%"}, {"frequency_cm-1": 68, "symmetry": "B2u (∥ b)", "relative_intensity": 0, "raman_active": false, "kinetic_energy": "In 95%"}, {"frequency_cm-1": 82, "symmetry": "Au", "relative_intensity": null, "raman_active": false, "kinetic_energy": "In 74%, O 25%"}, {"frequency_cm-1": 121, "symmetry": "Au", "relative_intensity": null, "raman_active": false, "kinetic_energy": "In 75%, O 25%"}, {"frequency_cm-1": 121, "symmetry": "B1u (∥ c)", "relative_intensity": 2, "raman_active": false, "kinetic_energy": "O 78%, In 17%", "motion": "turns PO₄ groups"}, {"frequency_cm-1": 130, "symmetry": "B2u (∥ b)", "relative_intensity": 5, "raman_active": false, "kinetic_energy": "In 57%, O 39%"}, {"frequency_cm-1": 132, "symmetry": "B3g", "relative_intensity": null, "raman_active": true, "kinetic_energy": "O 70%, P 30%", "motion": "shifts PO₄ groups"}, {"frequency_cm-1": 141, "symmetry": "B3u (∥ a)", "relative_intensity": 10, "raman_active": false, "kinetic_energy": "O 49%, In 48%"}, {"frequency_cm-1": 158, "symmetry": "B1g", "relative_intensity": null, "raman_active": true, "kinetic_energy": "O 73%, P 27%", "motion": "shifts PO₄ groups"}, {"frequency_cm-1": 168, "symmetry": "B1u (∥ c)", "relative_intensity": 2, "raman_active": false, "kinetic_energy": "In 79%"}, {"frequency_cm-1": 171, "symmetry": "B2g", "relative_intensity": null, "raman_active": true, "kinetic_energy": "O 99%", "motion": "turns PO₄ groups"}, {"frequency_cm-1": 172, "symmetry": "B2u (∥ b)", "relative_intensity": 8, "raman_active": false, "kinetic_energy": "In 59%, O 29%"}, {"frequency_cm-1": 173, "symmetry": "Au", "relative_intensity": null, "raman_active": false, "kinetic_energy": "O 60%, P 30%", "motion": "shifts PO₄ groups"}, {"frequency_cm-1": 177, "symmetry": "Ag", "relative_intensity": null, "raman_active": true, "kinetic_energy": "O 76%, P 24%", "motion": "shifts PO₄ groups"}, {"frequency_cm-1": 195, "symmetry": "B1u (∥ c)", "relative_intensity": 2, "raman_active": false, "kinetic_energy": "In 68%, O 29%"}, {"frequency_cm-1": 218, "symmetry": "Au", "relative_intensity": null, "raman_active": false, "kinetic_energy": "O 80%, In 19%", "motion": "turns PO₄ groups"}, {"frequency_cm-1": 224, "symmetry": "B2u (∥ b)", "relative_intensity": 0, "raman_active": false, "kinetic_energy": "O 88%", "motion": "turns PO₄ groups"}, {"frequency_cm-1": 224, "symmetry": "B2g", "relative_intensity": null, "raman_active": true, "kinetic_energy": "O 73%, P 27%", "motion": "shifts PO₄ groups"}, {"frequency_cm-1": 228, "symmetry": "B1u (∥ c)", "relative_intensity": 12, "raman_active": false, "kinetic_energy": "O 55%, In 37%"}, {"frequency_cm-1": 237, "symmetry": "B3u (∥ a)", "relative_intensity": 7, "raman_active": false, "kinetic_energy": "In 80%, O 19%"}, {"frequency_cm-1": 242, "symmetry": "Ag", "relative_intensity": null, "raman_active": true, "kinetic_energy": "O 92%", "motion": "turns PO₄ groups"}, {"frequency_cm-1": 250, "symmetry": "Ag", "relative_intensity": null, "raman_active": true, "kinetic_energy": "O 79%, P 21%", "motion": "shifts PO₄ groups"}, {"frequency_cm-1": 252, "symmetry": "B3u (∥ a)", "relative_intensity": 2, "raman_active": false, "kinetic_energy": "O 73%, In 22%", "motion": "turns PO₄ groups"}, {"frequency_cm-1": 256, "symmetry": "B1g", "relative_intensity": null, "raman_active": true, "kinetic_energy": "O 98%", "motion": "turns PO₄ groups"}, {"frequency_cm-1": 266, "symmetry": "B3g", "relative_intensity": null, "raman_active": true, "kinetic_energy": "O 96%", "motion": "turns PO₄ groups"}, {"frequency_cm-1": 300, "symmetry": "B2g", "relative_intensity": null, "raman_active": true, "kinetic_energy": "O 69%, P 31%", "motion": "shifts PO₄ groups"}, {"frequency_cm-1": 304, "symmetry": "B3u (∥ a)", "relative_intensity": 9, "raman_active": false, "kinetic_energy": "O 61%, In 29%"}, {"frequency_cm-1": 327, "symmetry": "B3g", "relative_intensity": null, "raman_active": true, "kinetic_energy": "O 99%", "motion": "turns PO₄ groups"}, {"frequency_cm-1": 333, "symmetry": "B1u (∥ c)", "relative_intensity": 3, "raman_active": false, "kinetic_energy": "O 57%, In 28%, P 15%"}, {"frequency_cm-1": 369, "symmetry": "Au", "relative_intensity": null, "raman_active": false, "kinetic_energy": "O 79%, In 19%", "motion": "turns PO₄ groups"}, {"frequency_cm-1": 381, "symmetry": "B2u (∥ b)", "relative_intensity": 13, "raman_active": false, "kinetic_energy": "O 80%, In 19%", "motion": "turns PO₄ groups"}, {"frequency_cm-1": 385, "symmetry": "B1g", "relative_intensity": null, "raman_active": true, "kinetic_energy": "O 90%", "motion": "turns PO₄ groups"}, {"frequency_cm-1": 410, "symmetry": "Ag", "relative_intensity": null, "raman_active": true, "kinetic_energy": "O 95%", "motion": "bends PO₄ groups"}, {"frequency_cm-1": 442, "symmetry": "B2g", "relative_intensity": null, "raman_active": true, "kinetic_energy": "O 96%", "motion": "bends PO₄ groups"}, {"frequency_cm-1": 451, "symmetry": "B1u (∥ c)", "relative_intensity": 4, "raman_active": false, "kinetic_energy": "O 81%", "motion": "bends PO₄ groups"}, {"frequency_cm-1": 455, "symmetry": "B3u (∥ a)", "relative_intensity": 3, "raman_active": false, "kinetic_energy": "O 82%", "motion": "bends PO₄ groups"}, {"frequency_cm-1": 484, "symmetry": "B1g", "relative_intensity": null, "raman_active": true, "kinetic_energy": "O 96%", "motion": "bends PO₄ groups"}, {"frequency_cm-1": 486, "symmetry": "B2u (∥ b)", "relative_intensity": 0, "raman_active": false, "kinetic_energy": "O 96%", "motion": "bends PO₄ groups"}, {"frequency_cm-1": 490, "symmetry": "Au", "relative_intensity": null, "raman_active": false, "kinetic_energy": "O 92%", "motion": "bends PO₄ groups"}, {"frequency_cm-1": 498, "symmetry": "B3g", "relative_intensity": null, "raman_active": true, "kinetic_energy": "O 100%", "motion": "bends PO₄ groups"}, {"frequency_cm-1": 523, "symmetry": "B2g", "relative_intensity": null, "raman_active": true, "kinetic_energy": "O 75%, P 25%", "motion": "bends PO₄ groups"}, {"frequency_cm-1": 530, "symmetry": "B1u (∥ c)", "relative_intensity": 12, "raman_active": false, "kinetic_energy": "O 69%, P 30%", "motion": "bends PO₄ groups"}, {"frequency_cm-1": 531, "symmetry": "Ag", "relative_intensity": null, "raman_active": true, "kinetic_energy": "O 71%, P 29%", "motion": "bends PO₄ groups"}, {"frequency_cm-1": 531, "symmetry": "B3u (∥ a)", "relative_intensity": 4, "raman_active": false, "kinetic_energy": "O 68%, P 31%", "motion": "bends PO₄ groups"}, {"frequency_cm-1": 539, "symmetry": "Ag", "relative_intensity": null, "raman_active": true, "kinetic_energy": "O 66%, P 34%", "motion": "bends PO₄ groups"}, {"frequency_cm-1": 541, "symmetry": "B3u (∥ a)", "relative_intensity": 4, "raman_active": false, "kinetic_energy": "O 63%, P 34%", "motion": "bends PO₄ groups"}, {"frequency_cm-1": 555, "symmetry": "B2g", "relative_intensity": null, "raman_active": true, "kinetic_energy": "O 69%, P 31%", "motion": "bends PO₄ groups"}, {"frequency_cm-1": 559, "symmetry": "B1u (∥ c)", "relative_intensity": 0, "raman_active": false, "kinetic_energy": "O 66%, P 30%", "motion": "bends PO₄ groups"}, {"frequency_cm-1": 643, "symmetry": "B3g", "relative_intensity": null, "raman_active": true, "kinetic_energy": "O 74%, P 26%", "motion": "bends PO₄ groups"}, {"frequency_cm-1": 649, "symmetry": "B2u (∥ b)", "relative_intensity": 25, "raman_active": false, "kinetic_energy": "O 69%, P 28%", "motion": "bends PO₄ groups"}, {"frequency_cm-1": 667, "symmetry": "B1g", "relative_intensity": null, "raman_active": true, "kinetic_energy": "O 84%, P 16%", "motion": "bends PO₄ groups"}, {"frequency_cm-1": 671, "symmetry": "Au", "relative_intensity": null, "raman_active": false, "kinetic_energy": "O 75%, P 21%", "motion": "bends PO₄ groups"}, {"frequency_cm-1": 917, "symmetry": "Ag", "relative_intensity": null, "raman_active": true, "kinetic_energy": "O 61%, P 39%", "motion": "stretches P–O antisymmetrically"}, {"frequency_cm-1": 930, "symmetry": "B1u (∥ c)", "relative_intensity": 35, "raman_active": false, "kinetic_energy": "O 78%, P 21%", "motion": "stretches P–O"}, {"frequency_cm-1": 931, "symmetry": "B2g", "relative_intensity": null, "raman_active": true, "kinetic_energy": "O 80%, P 20%", "motion": "stretches P–O"}, {"frequency_cm-1": 932, "symmetry": "B3u (∥ a)", "relative_intensity": 100, "raman_active": false, "kinetic_energy": "O 62%, P 38%", "motion": "stretches P–O antisymmetrically"}, {"frequency_cm-1": 951, "symmetry": "Ag", "relative_intensity": null, "raman_active": true, "kinetic_energy": "O 75%, P 25%", "motion": "stretches P–O"}, {"frequency_cm-1": 953, "symmetry": "B3u (∥ a)", "relative_intensity": 0, "raman_active": false, "kinetic_energy": "O 80%, P 20%", "motion": "stretches P–O"}, {"frequency_cm-1": 985, "symmetry": "B1u (∥ c)", "relative_intensity": 24, "raman_active": false, "kinetic_energy": "O 63%, P 37%", "motion": "stretches P–O antisymmetrically"}, {"frequency_cm-1": 1011, "symmetry": "B2g", "relative_intensity": null, "raman_active": true, "kinetic_energy": "O 72%, P 28%", "motion": "stretches P–O antisymmetrically"}, {"frequency_cm-1": 1036, "symmetry": "Ag", "relative_intensity": null, "raman_active": true, "kinetic_energy": "O 84%, P 16%", "motion": "stretches P–O"}, {"frequency_cm-1": 1054, "symmetry": "B1u (∥ c)", "relative_intensity": 59, "raman_active": false, "kinetic_energy": "O 81%, P 19%", "motion": "stretches P–O"}, {"frequency_cm-1": 1072, "symmetry": "B3u (∥ a)", "relative_intensity": 20, "raman_active": false, "kinetic_energy": "O 77%, P 23%", "motion": "stretches P–O"}, {"frequency_cm-1": 1112, "symmetry": "B2u (∥ b)", "relative_intensity": 74, "raman_active": false, "kinetic_energy": "O 63%, P 37%", "motion": "stretches P–O antisymmetrically"}, {"frequency_cm-1": 1123, "symmetry": "B2g", "relative_intensity": null, "raman_active": true, "kinetic_energy": "O 67%, P 33%", "motion": "stretches P–O antisymmetrically"}, {"frequency_cm-1": 1127, "symmetry": "Au", "relative_intensity": null, "raman_active": false, "kinetic_energy": "O 60%, P 40%", "motion": "stretches P–O antisymmetrically"}, {"frequency_cm-1": 1133, "symmetry": "B3g", "relative_intensity": null, "raman_active": true, "kinetic_energy": "O 61%, P 39%", "motion": "stretches P–O antisymmetrically"}, {"frequency_cm-1": 1152, "symmetry": "B1g", "relative_intensity": null, "raman_active": true, "kinetic_energy": "O 59%, P 41%", "motion": "stretches P–O antisymmetrically"}]}, "ground_state": {"method": "r²SCAN", "program": "dft", "energy_above_hull_meV_per_atom": 6, "magnetic_order": "none"}, "notes_on_the_results": {"notes": ["The Born charges, as means over directions and each element's atoms, are 3.47 for In, 3.74 for P and −1.80 for O. A line's dipole needn't follow from the mean Born charges, since their principal values run from −3.03 to −1.04 for O.", "The remaining notes are on the crystal's structure and ground state.", "The crystal lies 6 meV per atom above another structure of this formula, a measured one (COD 2310636) in space group Cmcm."]}, "run_times": {"this_property": ["r²SCAN DFPT Γ-point phonons, permittivity and Born charges with their ground state (24 atoms, 36 k-points, further k-points of its own for the field's response): 60 s on 16 vCPUs (AMD EPYC)."]}}